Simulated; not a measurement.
{"formula": "Fr2NiMnF6", "space_group": "R3m", "property": "Bader charges", "method": {"name": "r²SCAN+U (U = 2.4 eV on Ni and 1.7 eV on Mn), with Bader's analysis of the density", "program": "our DFT code", "known_error": "In our tests on over 100 crystals, our DFT code's and VASP's mean charges of an element differed by 0.01 e in the median, and by about 0.3 e at most, in perchlorates, where our DFT code's match a calculation with all the electrons."}, "notes": ["Sites are numbered by element in the order of the structure's list, and are given only where an element's atoms differ by 0.05 e or more.", "A Bader charge is not an oxidation state: in a salt it's usually smaller, and in an alloy it also counts how the atoms share the space.", "Our own script averages the atoms' charges, and gives any maximum of the density on a bond between two like atoms of a non-metal or metalloid to those atoms.", "The values leave out spin–orbit coupling.", "The remaining notes are on the crystal's structure and ground state.", "Nearly all the compounds of Fr from which the hull is built are copies of like elements' compounds, so a missing competing phase is likelier than usual.", "In our tests on five chlorides and bromides, the gap in r²SCAN with a U was up to 1.5 eV too narrow. We have tested no fluoride, whose gap may be several eV too narrow.", "r²SCAN+U can choose the wrong magnetic order, or give one to a crystal that really has none."], "structure": {"cell": {"a": 6.302, "c": 30.125}, "sites": [["Fr", "3a", 0, 0, 0], ["Fr", "3a", 0, 0, 0.1535], ["Fr", "3a", 0, 0, 0.4139], ["Fr", "3a", 0, 0, 0.57], ["Ni", "3a", 0, 0, 0.6927], ["Ni", "3a", 0, 0, 0.7836], ["Mn", "3a", 0, 0, 0.2862], ["Mn", "3a", 0, 0, 0.878], ["F", "9b", 0.1378, 0.8622, 0.739], ["F", "9b", 0.1699, 0.8301, 0.9121], ["F", "9b", 0.1713, 0.8287, 0.3246], ["F", "9b", 0.1929, 0.8071, 0.4933]], "relaxed_in": "r²SCAN+U (U = 2.4 eV on Ni and 1.7 eV on Mn)", "starting_structure": "a guess, made by putting other elements into another crystal's structure, with its cell estimated from like compounds, by learned potentials and a fit to DFT's volumes"}, "values": {"mean_charges_e": {"Fr": 0.94, "Ni": 1.45, "Mn": 1.64, "F": -0.83}, "charges_of_unlike_sites_e": {"F1": -0.8, "F2": -0.85, "F3": -0.83, "F4": -0.83}, "mean_basin_volumes_Å3": {"Fr": 34.4, "Ni": 8.9, "Mn": 10.3, "F": 14.1}}, "ground_state": {"method": "r²SCAN+U", "program": "our DFT code", "energy_above_hull_meV_per_atom": 0, "magnetic_order": "ferrimagnetic"}, "run_times": {"this_property": ["Our DFT code, r²SCAN+U single point with Bader charges (20 atoms, 196 k-points, spin-polarised): 2.1 min on 16 vCPUs (Intel Xeon)."]}}